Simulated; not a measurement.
{"formula": "Mg2In2SeS4", "space_group": "P-3m1", "property": "phonon spectrum", "method": {"name": "harmonic phonons by finite displacements in r²SCAN+rVV10", "program": "The DFT code for the forces and phonopy 4.13 for the interpolation, with our own scripts for the force constants and sums", "known_error": "In our tests of r²SCAN on insulators without moments, the highest optical frequency at Γ, without any longitudinal shift, was typically 1.3% from the measured one (91 crystals) and the entropy at 298 K 1.2% (62), with nine in ten within about 6 and 4%, but one soft polar mode was 30% too low."}, "notes": ["The force constants are from frozen waves at 4 distinct wavevectors, on a superlattice that is at least 7 Å across.", "The LO–TO splitting is from Born charges and ε∞ found by perturbation theory with r²SCAN.", "The sums over the modes are given whether or not the crystal survives to each temperature, and leave out anharmonicity and thermal expansion.", "An instability between the calculated wavevectors could be missed, as could a weak one to a uniform strain.", "The Debye temperature is that of a Debye spectrum with the same mean frequency, and can lie far from the usual one, which rests on the sound waves.", "The dispersion's lines are in the reciprocal axes of the conventional cell, and run from Γ up to the wave that doubles the primitive cell. A point with * is interpolated, which is least sure for the lowest branches, and can make a real mode imaginary. At ζ = 0 the longitudinal modes have their shift for that direction. On a superlattice under 10 Å across, a low mode with * can be off by half or more, as one was in our test of HfVGe."], "caution": "Some of these results are doubtful; see the notes after them.", "structure": {"cell": {"a": 3.889, "c": 15.75}, "sites": [["Mg", "2d", "1/3", "2/3", 0.1013], ["In", "2d", "1/3", "2/3", 0.6676], ["Se", "1a", 0, 0, 0], ["S", "2d", "1/3", "2/3", 0.4038], ["S", "2d", "1/3", "2/3", 0.8187]], "relaxed_in": "r²SCAN+rVV10", "starting_structure": "a calculated one, made by putting other elements into a structure from the Materials Project or the Crystallography Open Database and relaxing it with the learned potential PET-OMat"}, "values": {"has_imaginary_modes": false, "highest_frequency_cm-1": 406, "optical_frequencies_at_gamma_cm-1": [30, 30, 35, 35, 75, 87, 87, 113, 113, 136, 242, 246, 246, 249, 249, 259, 259, 261, 261, 270, 295, 304, 379, 406], "frequencies_at_zone_boundary_cm-1": {"A": [16, 16, 22, 22, 30, 38, 38, 66, 87, 87, 113, 113, 139, 246, 246, 249, 249, 259, 259, 261, 261, 263, 271, 300, 304, 405, 406], "L": [66, 68, 71, 79, 91, 105, 115, 118, 124, 133, 138, 163, 188, 231, 252, 253, 253, 254, 264, 266, 274, 278, 296, 322, 327, 366, 368], "M": [66, 67, 67, 83, 91, 107, 115, 115, 124, 134, 138, 162, 188, 230, 250, 252, 253, 256, 260, 270, 274, 278, 296, 320, 328, 366, 368]}, "dispersion_cm-1": {"(ζ, 0, 0)": {"ζ = 0": [0, 0, 0, 30, 30, 35, 38, 75, 87, 87, 113, 117, 136, 242, 246, 249, 249, 255, 259, 261, 261, 269, 295, 304, 338, 379, 406], "ζ = 1/4*": [47, 48, 52, 61, 74, 89, 94, 97, 117, 122, 131, 157, 178, 228, 242, 247, 249, 254, 266, 269, 270, 275, 299, 310, 333, 373, 378], "ζ = 1/2": [66, 67, 67, 83, 91, 107, 115, 115, 124, 134, 138, 162, 188, 230, 250, 252, 253, 256, 260, 270, 274, 278, 296, 320, 328, 366, 368]}, "(ζ, ζ, 0)": {"ζ = 0": [0, 0, 0, 30, 30, 35, 38, 75, 87, 87, 113, 117, 136, 242, 246, 249, 249, 255, 259, 261, 261, 269, 295, 304, 338, 379, 406], "ζ = 1/3*": [64, 64, 86, 86, 118, 119, 119, 120, 131, 153, 168, 168, 176, 232, 232, 246, 246, 261, 261, 269, 290, 297, 303, 303, 303, 366, 366], "ζ = 1/2": [66, 67, 67, 83, 91, 107, 115, 115, 124, 134, 138, 162, 188, 230, 250, 252, 253, 256, 260, 270, 274, 278, 296, 320, 328, 366, 368]}, "(0, 0, ζ)": {"ζ = 0": [0, 0, 0, 30, 30, 35, 35, 75, 87, 87, 113, 113, 136, 246, 246, 249, 249, 259, 259, 261, 261, 265, 269, 299, 304, 405, 406], "ζ = 1/4*": [10, 10, 19, 27, 27, 37, 37, 71, 87, 87, 113, 113, 138, 246, 246, 249, 249, 259, 259, 261, 261, 264, 270, 299, 304, 405, 406], "ζ = 1/2": [16, 16, 22, 22, 30, 38, 38, 66, 87, 87, 113, 113, 139, 246, 246, 249, 249, 259, 259, 261, 261, 263, 271, 300, 304, 405, 406]}}, "density_of_states": {"bin_width_cm-1": 25, "percent_of_modes": [0, 3, 11, 8, 12, 8, 4, 3, 1, 9, 18, 9, 6, 2, 6, 2, 0]}, "mean_frequency_cm-1": 198, "mean_frequency_by_element_cm-1": {"Mg": 217, "In": 126, "Se": 129, "S": 243}, "debye_temperature_of_the_mean_frequency_K": 381, "widest_gap_cm-1": 32, "branch_groups": [{"branches": 13, "range_cm-1": [0, 188], "kinetic_energy_percent": {"In": 36, "S": 26, "Se": 22, "Mg": 16}}, {"branches": 12, "range_cm-1": [220, 338], "kinetic_energy_percent": {"S": 58, "Mg": 32}}, {"branches": 2, "range_cm-1": [365, 406], "kinetic_energy_percent": {"S": 83, "In": 14}}], "zero_point_energy_meV_per_atom": 36.9, "vibrational_free_energy_meV_per_atom": {"50 K": 36, "100 K": 33, "200 K": 15, "298 K": -12, "600 K": -139, "1000 K": -365}, "vibrational_entropy_J_per_K_mol_atoms": {"50 K": 3.6, "100 K": 10.4, "200 K": 22.5, "298 K": 31.2, "600 K": 47.8, "1000 K": 60.4}, "isochoric_heat_capacity_J_per_K_mol_atoms": {"50 K": 6.5, "100 K": 13.7, "200 K": 20.6, "298 K": 22.8, "600 K": 24.4, "1000 K": 24.7}, "isochoric_specific_heat_at_298_K_J_per_g_K": 0.422, "mean_on_site_force_constant_N_per_m": {"Mg": 75, "In": 169, "Se": 86, "S": 128}, "rms_displacement_along_one_axis_at_298_K_Å": {"Mg": 0.118, "In": 0.112, "Se": 0.099, "S": 0.111}, "rms_displacement_along_one_axis_at_0_K_Å": {"Mg": 0.062, "In": 0.042, "Se": 0.044, "S": 0.054}, "rms_displacement_by_axis_at_298_K_Å": {"Mg": {"c": 0.12, "perpendicular to c": 0.116}, "In": {"c": 0.119, "perpendicular to c": 0.109}, "Se": {"c": 0.099, "perpendicular to c": 0.1}, "S": {"c": 0.114, "perpendicular to c": 0.11}}}, "ground_state": {"method": "r²SCAN+rVV10", "program": "dft", "energy_above_hull_meV_per_atom": 55, "magnetic_order": "none"}, "notes_on_the_results": {"notes": ["The optical frequencies at Γ are without the shift of the longitudinal modes, which takes none above the highest.", "The zone's boundary is listed only where a wave doubles the cell. The softest mode there has 33% of its kinetic energy on In, 28% on S, 24% on Se and 15% on Mg, and moves the atoms mostly perpendicular to c.", "The displacements are rough, since they rest on long waves that slide layers, chains or molecules past one another.", "The remaining notes are on the crystal's structure and ground state.", "At its size, the gap in r²SCAN+rVV10 is typically 20 to 40% too narrow, by our tests, and can be under half the real one."]}, "run_times": {"this_property": ["r²SCAN+rVV10 single point (9 atoms, 288 k-points): 12 s on 4 vCPUs (AMD EPYC).", "r²SCAN+rVV10 single point, 36 runs: from 9 s (9 atoms, 288 k-points) to 34 s (18 atoms, 144 k-points) on 16 vCPUs (AMD EPYC), summing to 13 min.", "r²SCAN DFPT permittivity and Born charges with their ground state (9 atoms, 144 k-points, 432-point k-mesh for the density and further k-points of its own for the field's response): 45 s on 16 vCPUs (AMD EPYC).", "phonopy, phonon spectrum and thermal properties from given force constants (9 atoms): 2 s on 4 vCPUs (Intel Xeon).", "phonopy, phonon density of states from given force constants (9 atoms): 2 s on 4 vCPUs (Intel Xeon).", "phonopy, phonon dispersion from given force constants (9 atoms): 2 s on 4 vCPUs (Intel Xeon).", "Together these used 3.7 vCPU-hours."]}}